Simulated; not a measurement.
{"formula": "SrBiPtO6", "space_group": "P312", "property": "magnetic ground state among collinear orders", "method": {"name": "r²SCAN", "program": "dft", "known_error": "On oxides and halides that come out as metals without a U in our tests, it told rightly whether a magnet has a net moment or is an antiferromagnet in 25 of 44, and gave moments to 32 of 38 that have no magnetic order. Its competing phases and elements may have used one too. Put on one zero, their energies agreed within 0.13 meV per atom in nine of ten, but about one magnetic run in fifty ended in another state."}, "notes": ["The moments are spins alone, and a site's is that within a sphere whose radius is about 0.4 of its atom's shortest bond.", "The values with spin–orbit coupling rest on a further run, with no atom moved and the spins started along c. All the others leave it out.", "Without a U, r²SCAN can turn an insulating oxide or halide with moments into a metal.", "The magnetic orders were compared without spin–orbit coupling, which is strong on Pt, and can change which is lowest.", "r²SCAN can give a metal moments that are too large, or that the real one lacks, and can choose the wrong order."], "caution": "Some of these results are doubtful; see the notes after them.", "values": {"magnetic_order": "ferromagnetic", "kind_of_order_is_decided_in_this_method": true, "net_moment_μB_per_formula_unit": 1.0, "magnetisation_T": 0.086, "site_moments_μB": {"Pt": 0.3, "O": 0.09}, "spin_polarisation_at_fermi_level_percent": -99, "whole_band_gap_of_the_insulating_spin_eV": 1.89, "with_spin_orbit": {"sizes_of_spin_moments_μB": {"Pt": 0.22}, "net_spin_moment_μB_per_formula_unit": 0.7}, "without_it_on_the_same_k_points": {"sizes_of_spin_moments_μB": {"Pt": 0.3}, "net_spin_moment_μB_per_formula_unit": 1.0}, "list_of_orders": [{"order": "parallel spins", "energy_meV_per_magnetic_atom": 0}, {"order": "spins opposed in all of the Pt–Pt pairs at 5.32 Å and none at 5.43 Å", "energy_meV_per_magnetic_atom": 9.9}, {"order": "spins opposed in none of the Pt–Pt pairs at 5.32 Å and 1/3 at 5.43 Å", "energy_meV_per_magnetic_atom": 22}, {"order": "no moments", "energy_meV_per_magnetic_atom": 48}]}, "structure": {"cell": {"a": 5.427, "c": 5.317}, "sites": [["Sr", "1a", 0, 0, 0], ["Bi", "1d", "1/3", "2/3", 0.5], ["Pt", "1f", "2/3", "1/3", 0.5], ["O", "6l", 0.3767, 0.0229, 0.7074]], "relaxed_in": "r²SCAN", "starting_structure": "a calculated one from the Alexandria database"}, "ground_state": {"method": "r²SCAN", "program": "dft", "energy_above_hull_meV_per_atom": 53}, "notes_on_the_results": {"notes": ["By their coarse meshes of k-points, the list's energies can be several meV off.", "The polarisation is averaged over about 0.1 eV, and is negative since it favours the minority spin.", "This is the lowest state found from eight collinear starts. The list's distances and energies, per Pt, are from rougher runs with fewer k-points, on the structure relaxed from parallel spins. With the full k-points, and relaxed only where that promised a gain, the best other state lies 6.6 meV per Pt higher.", "The Pt ions lie on a symmetry axis and, by a rough count from the net moment, may have their d level partly filled. Uniform strains that split it led to no clearly lower state, but no run started from a Jahn–Teller distortion that alternates from ion to ion. So r²SCAN could have missed a gap that needs such a distortion, or an order of the orbitals or charges.", "It is a half-metal, with its gap in the majority spin.", "Spin–orbit coupling takes the ground state's density of states at the Fermi level from 0.43 to 0.57 per eV per atom."]}}